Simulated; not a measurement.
{"formula": "Cs3TlCa2Cl9", "space_group": "P-3m1", "property": "effective masses", "method": {"name": "r²SCAN+rVV10 without spin–orbit coupling or phonons, as the bare bands' conductivity masses, averaged over each edge's carriers at 300 K", "program": "The DFT code and BoltzTraP2 26.3.1"}, "notes": ["A carrier's mass is the harmonic mean over directions.", "The distance to the next band is the least at one k-point, among the states within 0.1 eV of the edge.", "The masses are averaged over magnetic domains.", "The moments are held in their order, which a real crystal may have lost at 300 K. Another order, even of nearly the same energy, can halve or double a heavy mass.", "The remaining notes are on the crystal's structure and ground state.", "r²SCAN+rVV10 can choose the wrong magnetic order, or give one to a crystal that really has none."], "caution": "Some of these results are doubtful; see the notes after them.", "structure": {"cell": {"a": 7.659, "c": 9.387}, "sites": [["Cs", "1a", 0, 0, 0], ["Cs", "2d", "1/3", "2/3", 0.3374], ["Tl", "1b", 0, 0, 0.5], ["Ca", "2d", "1/3", "2/3", 0.8394], ["Cl", "3e", 0.5, 0, 0], ["Cl", "6i", 0.1697, 0.8303, 0.671]], "relaxed_in": "r²SCAN+rVV10", "starting_structure": "a calculated one from the Alexandria database"}, "values": {"electron_mass_mₑ": 8.4, "electron_masses_by_direction_mₑ": {"in the ab plane": 6.3, "along c": 26}, "electron_density_of_states_mass_mₑ": 5.1, "effective_density_of_conduction_states_at_300_K_per_cm3": 2.9e+20, "distance_to_the_next_conduction_band_of_its_spin_eV": 4.1, "hole_mass_mₑ": 8.2, "hole_masses_by_direction_mₑ": {"in the ab plane": 5.9, "along c": 34}, "hole_density_of_states_mass_mₑ": 6.1, "effective_density_of_valence_states_at_300_K_per_cm3": 3.8e+20, "distance_to_the_next_valence_band_of_its_spin_eV": 1.72}, "ground_state": {"method": "r²SCAN+rVV10", "program": "dft", "energy_above_hull_meV_per_atom": 53, "magnetic_order": "antiferromagnetic"}, "notes_on_the_results": {"notes": ["The gap of these bands, 0.36 eV, is well under HSE06's, 0.91, so their edges may be other states than the real ones, or have other shapes.", "The magnetic cell is twice as large as the crystal's primitive cell. That folds the bands, so the next band can be the same one, brought from another wavevector.", "The remaining notes are on the crystal's structure and ground state.", "In r²SCAN+rVV10, a gap as narrow as this crystal's is often half the real one, or less.", "By the formula's charges, its Tl has a partly filled s shell, so in the real crystal those ions may split into two valences, and have no moments. In our tests the lowest forms of BaBiO₃, SrBiO₃ and BiO₂ had two Bi sites and no moments."], "on_the_method": {"known_error": "We have no test on magnets or on bands as narrow as its electrons' and holes', whose masses depend strongly on the functional, and whose real carriers often hop as small polarons."}}, "run_times": {"this_property": ["r²SCAN+rVV10 single point with band energies, 4 runs (30 atoms, 72 k-points, spin-polarised): from 1.8 min (bands at 25 k-points) to 5.8 min (bands at 320 k-points) on 16 vCPUs (Intel Xeon), summing to 17 min.", "BoltzTraP2, band interpolation and Boltzmann transport (30 atoms, 4 bands, 155 irreducible k-points): 2 s on 4 vCPUs (Intel Xeon).", "Together these used 4.5 vCPU-hours."]}}